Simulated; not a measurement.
{"formula": "AgMoO2(AsO4)", "space_group": "P2_12_12_1", "property": "Bader charges", "method": {"name": "r²SCAN, with Bader's analysis of the density", "program": "our DFT code", "known_error": "In our tests on over 100 crystals, our DFT code's and VASP's mean charges of an element differed by 0.01 e in the median, and by about 0.3 e at most, in perchlorates, where our DFT code's match a calculation with all the electrons."}, "notes": ["Sites are numbered by element in the order of the structure's list, and are given only where an element's atoms differ by 0.05 e or more.", "A Bader charge is not an oxidation state: in a salt it's usually smaller, and in an alloy it also counts how the atoms share the space.", "Our own script averages the atoms' charges, and gives any maximum of the density on a bond between two like atoms of a non-metal or metalloid to those atoms.", "The remaining notes are on the crystal's structure and ground state.", "r²SCAN puts Cu's and Ag's filled d levels too high, so such a compound's gap is typically 0.8 to 1.5 eV too narrow, and can close."], "structure": {"cell": {"a": 6.547, "b": 7.496, "c": 10.044}, "sites": [["Ag", "4a", 0.0154, 0.1457, 0.0059], ["Mo", "4a", 0.2376, 0.7036, 0.8191], ["As", "4a", 0.2444, 0.7084, 0.1606], ["O", "4a", 0.0374, 0.8436, 0.1665], ["O", "4a", 0.0541, 0.1483, 0.6681], ["O", "4a", 0.2294, 0.9114, 0.8887], ["O", "4a", 0.2484, 0.4106, 0.5199], ["O", "4a", 0.2487, 0.5826, 0.2985], ["O", "4a", 0.2405, 0.7483, 0.6491]], "relaxed_in": "r²SCAN", "starting_structure": "a calculated one from the Alexandria database"}, "values": {"mean_charges_e": {"Ag": 0.82, "Mo": 2.83, "As": 2.86, "O": -1.09}, "charges_of_unlike_sites_e": {"O1": -1.19, "O2": -1.16, "O3": -0.85, "O4": -1.19, "O5": -1.21, "O6": -0.91}, "mean_basin_volumes_Å3": {"Ag": 20.3, "Mo": 9.0, "As": 7.5, "O": 14.4}}, "ground_state": {"method": "r²SCAN", "program": "our DFT code", "energy_above_hull_meV_per_atom": 0, "magnetic_order": "none"}, "run_times": {"this_property": ["Our DFT code, r²SCAN single point with Bader charges (36 atoms, 80 k-points): 38 s on 16 vCPUs (AMD EPYC)."]}}